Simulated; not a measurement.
{"formula": "CePd2Ga3", "space_group": "P6/mmm", "property": "Bader charges", "method": {"name": "r²SCAN, with Bader's analysis of the density", "program": "our DFT code", "known_error": "In our tests on over 100 crystals, our DFT code's and VASP's mean charges of an element differed by 0.01 e in the median, and by about 0.3 e at most, in perchlorates, where our DFT code's match a calculation with all the electrons."}, "notes": ["A Bader charge is not an oxidation state: in a salt it's usually smaller, and in an alloy it also counts how the atoms share the space.", "Our own script averages the atoms' charges, and gives any maximum of the density on a bond between two like atoms of a non-metal or metalloid to those atoms.", "Electrons between the atoms, as in an electride, count as an atom's unless the density has a maximum there.", "The remaining notes are on the crystal's structure and ground state.", "r²SCAN leaves the 4f electron of trivalent Ce at the Fermi level, which can make an insulator a metal. A partly filled 4f shell has several states in r²SCAN, and a calculation can end in one that is up to 0.1 eV per atom above the lowest.", "r²SCAN can give a metal moments that are too large, or that the real one lacks, and can choose the wrong order."], "caution": "The crystal's structure or ground state is in some doubt; see the notes after the results.", "structure": {"cell": {"a": 5.382, "c": 4.29}, "sites": [["Ce", "1a", 0, 0, 0], ["Pd", "2c", "1/3", "2/3", 0], ["Ga", "3g", 0.5, 0, 0.5]], "relaxed_in": "r²SCAN", "starting_structure": "a measured one from the Crystallography Open Database"}, "values": {"mean_charges_e": {"Ce": 1.52, "Pd": -0.76, "Ga": 0.0}, "mean_basin_volumes_Å3": {"Ce": 20.9, "Pd": 18.7, "Ga": 16.5}}, "ground_state": {"method": "r²SCAN", "program": "our DFT code", "energy_above_hull_meV_per_atom": 13, "magnetic_order": "antiferromagnetic", "kind_of_order_is_decided_in_this_method": false}, "notes_on_the_results": {"notes": ["The remaining notes are on the crystal's structure and ground state.", "The magnetic order is undecided, since the lowest states are too close to rank with confidence."]}, "run_times": {"this_property": ["Our DFT code, r²SCAN single point with Bader charges (12 atoms, 500 k-points, spin-polarised): 51 s on 16 vCPUs (AMD EPYC)."]}}